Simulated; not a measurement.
{"formula": "RuZn2Al", "space_group": "Immm", "property": "Bader charges", "method": {"name": "r²SCAN, with Bader's analysis of the density", "program": "our DFT code", "known_error": "In our tests on over 100 crystals, our DFT code's and VASP's mean charges of an element differed by 0.01 e in the median, and by about 0.3 e at most, in perchlorates, where our DFT code's match a calculation with all the electrons."}, "notes": ["A Bader charge is not an oxidation state: in a salt it's usually smaller, and in an alloy it also counts how the atoms share the space.", "Our own script averages the atoms' charges, and gives any maximum of the density on a bond between two like atoms of a non-metal or metalloid to those atoms.", "Electrons between the atoms, as in an electride, count as an atom's unless the density has a maximum there."], "values": {"mean_charges_e": {"Ru": -1.75, "Zn": 0.0, "Al": 1.76}, "mean_basin_volumes_Å3": {"Ru": 21.6, "Zn": 12.9, "Al": 6.7}}, "structure": {"cell": {"a": 3.19, "b": 3.951, "c": 8.571}, "sites": [["Ru", "2a", 0, 0, 0], ["Zn", "4j", 0.5, 0, 0.247], ["Al", "2c", 0.5, 0.5, 0]], "relaxed_in": "r²SCAN", "starting_structure": "a calculated one from the Alexandria database"}, "ground_state": {"method": "r²SCAN", "program": "our DFT code", "energy_above_hull_meV_per_atom": 56, "magnetic_order": "none"}, "run_times": {"this_property": ["Our DFT code, r²SCAN single point with Bader charges (4 atoms, 3,840 k-points): 28 s on 4 vCPUs (AMD EPYC)."]}}